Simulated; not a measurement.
{"material": "amorphous SiO₂/largely crystalline HfO₂ with an oxide layer of 50% Hg and 50% La", "family": "dipole layers between amorphous silica and largely crystalline hafnia", "design": {"dopant": "La", "codopant": "Hg", "share": 50}, "added_cations_1e14_per_cm2": {"Hg": 3.63, "La": 3.63}, "method": "Learned potentials made this structure. NEP89 quenched the two films, and PET-MAD relaxed them, and then, with every mass set to 25 u, melted the middle of the stack at 5000 K, held it at 3200 K for 4.5 ps, cooled it to 1400 K in 9 ps and then to 100 K, and relaxed it. r²SCAN at 500 eV (PAW, Γ point, dipole correction) then relaxed it for up to 12 steps, towards 0.12 eV/Å. Atoms tagged 0 stayed where the potentials put them, and those tagged 2 moved as one body. The undoped stacks' and crystalline oxides' values were calculated beforehand in the DFT code, with the same PAW files. A threshold shift is the vacuum step of a blank, which is the same stack with a layer of HfO₂, less this stack's.", "check_against_measurements": "This method missed its check: for six elements, differences between mean shifts were 0.32 V off, where 0.25 was allowed and predicting no change gives 0.44. That supports a large change's direction, and not its size. The other quantities are unchecked. No measured shift was compared for Hg.", "limits": "There is no silicon channel, gate metal or fixed charge, and the layer was put at the interface by hand. The potentials have no explicit long-range electrostatics. PET-MAD's energies favour large dipoles more than r²SCAN's do, so it probably exaggerates differences between layers. The slab's free faces can set its gap. The melt's height is fixed by an assumed volume for each oxide, which the added thickness mostly repeats.", "note": "This is one small glass. Its step scatters from glass to glass by 0.6 to 1.2 V, depending on the layer, so only the mean of many is a prediction. A state's shares are as the DFT code divides it among the atoms, and another division would give other shares.", "zero_of_the_shifts": "The blank only adds HfO₂ to HfO₂, which should shift nothing, yet its vacuum step lies 0.26 ± 0.05 V from that of the stack with no layer, for an unknown cause. So the zero of these shifts is unsure by about that much, and those from the blank were mostly more negative than the measured ones.", "r2SCAN": {"vacuum_step_hafnia_less_silica_eV": -0.819, "slab_gap_eV": 2.181, "highest_filled_state_shares": {"Si": 0.0, "O": 0.93, "Hf": 0.05, "La": 0.01, "Hg": 0.01}, "lowest_empty_state_shares": {"Si": 0.06, "O": 0.48, "Hf": 0.01, "La": 0.01, "Hg": 0.44}, "threshold_shift_V": -0.875, "largest_force_left_eV_per_angstrom": 0.861, "dopants": {"Hg": {"effective_coordination_number": 2.45, "oxygen_bond_angstrom": 2.07, "share_of_its_oxygens_on_Si": 0.5, "share_of_its_oxygens_on_Hf": 0.4}, "La": {"effective_coordination_number": 5.71, "oxygen_bond_angstrom": 2.468, "share_of_its_oxygens_on_Si": 0.55, "share_of_its_oxygens_on_Hf": 0.5}}, "Si_O_Si_bridges": 40, "oxygens_on_one_Si": 17, "O_O_bonds": 0}, "structure_from_the_learned_potentials": {"cell_angstrom": [10.5, 10.5, 29.0], "elements": "Si O O O O O Si O O O O O Si Si O Si O O O Si O O O Si O Si Si Si O O Si Si O Si Si Si O O O Si Si O Si O O Si O O O O O Si O Si O O O O Si O Si O Si O O O O O O O O O O O O O O O Hf Hf O O O O O Hf Hf Hf Hf O O O O O O O Hf O Hf Hf O Hf O Hf Hf O O O O O Hf O O O O O O Hf O O O Hf O O Hf Hf O Hf O O Hf O Hf Hf O Hf O O O O O O Hf Hf O O O O O La O Hg O O La O La La Hg Hg O Hg", "tags": "110111110011111110000100100001110110001000001000001010101010001011100111111222121221212111212211212222212221112112122112121111122212212211122211111111111111111111", "positions_angstrom": [[1.778, 4.632, 11.463], [1.67, 5.94, 12.451], [5.498, 1.942, 7.665], [7.239, 6.444, 15.005], [9.375, 1.588, 12.544], [5.782, 8.444, 12.001], [2.333, 6.598, 9.316], [1.132, 0.779, 12.053], [8.62, 5.064, 6.566], [3.021, 6.167, 7.872], [3.999, 1.519, 12.42], [0.65, 3.521, 11.807], [6.26, 7.608, 10.746], [0.156, 1.985, 11.622], [5.651, 6.049, 10.73], [7.666, 5.503, 18.963], [7.824, 4.642, 11.185], [2.45, 4.68, 5.663], [6.457, 4.384, 7.895], [3.416, 8.642, 6.127], [3.221, 0.674, 7.305], [8.466, 5.844, 8.968], [1.993, 8.897, 6.923], [6.089, 3.212, 6.843], [8.904, 6.7, 18.364], [8.752, 9.887, 7.188], [2.376, 6.126, 6.357], [6.188, 8.374, 7.678], [5.011, 3.895, 5.84], [3.828, 1.794, 9.817], [6.225, 4.747, 11.509], [4.126, 0.693, 13.826], [9.232, 0.253, 5.888], [8.585, 5.958, 10.565], [0.268, 6.863, 12.398], [0.744, 7.982, 7.449], [3.233, 3.182, 7.658], [9.786, 8.64, 7.36], [1.019, 7.52, 8.962], [7.53, 5.58, 7.682], [8.826, 3.444, 6.467], [0.48, 1.343, 7.506], [0.002, 1.269, 5.946], [3.533, 9.895, 5.096], [3.316, 7.476, 10.216], [3.462, 3.5, 6.059], [7.404, 2.807, 5.996], [4.726, 8.61, 7.06], [8.807, 0.345, 8.507], [3.287, 2.171, 5.152], [5.857, 4.053, 15.483], [3.953, 1.818, 8.207], [3.176, 3.835, 11.643], [2.821, 0.724, 5.699], [5.579, 3.312, 11.09], [9.991, 2.781, 5.539], [3.88, 9.599, 13.606], [9.069, 2.975, 8.009], [6.011, 5.444, 14.679], [6.768, 6.92, 7.26], [9.789, 1.638, 8.566], [0.836, 6.633, 6.519], [4.114, 2.59, 11.237], [7.237, 9.408, 7.014], [7.858, 7.343, 10.987], [10.301, 1.871, 10.037], [1.827, 5.188, 9.945], [3.229, 7.18, 5.446], [1.272, 0.677, 5.185], [10.045, 6.038, 11.175], [8.382, 4.176, 18.276], [6.095, 8.38, 9.302], [1.514, 5.273, 16.46], [8.723, 5.405, 20.339], [9.403, 1.787, 20.191], [10.047, 5.286, 23.854], [1.99, 5.292, 23.894], [7.558, 3.544, 22.086], [1.769, 10.484, 16.073], [0.842, 0.036, 23.474], [8.87, 8.72, 20.131], [10.084, 3.536, 21.897], [1.991, 8.785, 23.894], [1.038, 9.621, 14.453], [4.791, 5.298, 23.835], [8.702, 10.471, 16.107], [3.422, 8.79, 22.359], [9.881, 3.672, 19.653], [7.714, 8.549, 18.167], [2.418, 8.701, 16.497], [4.793, 1.797, 23.837], [0.907, 8.808, 20.062], [10.084, 7.038, 21.898], [4.833, 7.042, 21.877], [3.687, 1.791, 20.334], [0.818, 3.385, 18.289], [8.675, 5.294, 22.382], [3.67, 8.751, 20.214], [8.674, 1.794, 22.381], [0.842, 7.038, 23.476], [7.56, 7.046, 22.086], [6.083, 0.046, 23.469], [4.792, 8.795, 23.833], [10.341, 10.013, 13.059], [0.843, 3.537, 23.476], [2.304, 0.038, 22.076], [4.832, 3.541, 21.881], [9.215, 4.013, 14.918], [1.052, 10.395, 18.116], [3.664, 6.906, 18.268], [6.084, 3.545, 23.469], [1.169, 7.031, 18.316], [3.792, 3.809, 18.057], [7.232, 5.295, 23.898], [6.251, 4.951, 19.766], [2.306, 3.541, 22.079], [10.047, 8.794, 23.853], [5.014, 7.002, 19.666], [5.827, 1.814, 18.925], [1.993, 1.787, 23.893], [10.445, 0.953, 15.863], [6.084, 7.045, 23.466], [8.682, 10.436, 18.231], [3.772, 10.422, 18.048], [2.22, 5.175, 18.455], [10.34, 7.062, 19.812], [4.783, 6.56, 14.584], [3.423, 1.79, 22.362], [7.234, 1.797, 23.904], [7.556, 0.047, 22.087], [4.794, 3.451, 19.718], [7.231, 8.797, 23.899], [3.422, 5.293, 22.361], [4.843, 0.121, 19.64], [2.303, 7.041, 22.074], [8.674, 8.796, 22.38], [3.63, 5.269, 20.244], [8.529, 9.928, 14.101], [0.792, 5.197, 19.985], [4.831, 0.044, 21.88], [10.051, 1.787, 23.85], [10.082, 0.034, 21.895], [2.375, 8.727, 18.513], [10.12, 10.4, 19.609], [7.601, 1.676, 15.975], [9.118, 8.501, 16.558], [6.179, 4.818, 13.123], [6.61, 6.717, 18.332], [6.074, 8.947, 19.427], [7.745, 2.651, 13.934], [6.754, 9.472, 16.561], [7.011, 0.547, 10.879], [0.413, 8.42, 11.952], [5.659, 0.868, 14.328], [6.283, 8.722, 14.36], [10.058, 6.849, 13.803], [9.576, 6.3, 15.882], [5.365, 1.957, 16.585], [3.029, 6.139, 15.492], [10.336, 3.178, 16.428], [3.222, 1.164, 15.126], [3.282, 8.6, 11.911]]}, "structure_after_r2SCAN": {"cell_angstrom": [10.5, 10.5, 29.0], "elements": "Si O O O O O Si O O O O O Si Si O Si O O O Si O O O Si O Si Si Si O O Si Si O Si Si Si O O O Si Si O Si O O Si O O O O O Si O Si O O O O Si O Si O Si O O O O O O O O O O O O O O O Hf Hf O O O O O Hf Hf Hf Hf O O O O O O O Hf O Hf Hf O Hf O Hf Hf O O O O O Hf O O O O O O Hf O O O Hf O O Hf Hf O Hf O O Hf O Hf Hf O Hf O O O O O O Hf Hf O O O O O La O Hg O O La O La La Hg Hg O Hg", "tags": "110111110011111110000100100001110110001000001000001010101010001011100111111222121221212111212211212222212221112112122112121111122212212211122211111111111111111111", "positions_angstrom": [[1.636, 4.568, 11.495], [1.641, 5.837, 12.544], [5.498, 1.942, 7.665], [7.31, 6.235, 15.033], [8.995, 1.562, 12.262], [6.255, 9.032, 11.878], [2.308, 6.56, 9.324], [0.986, 0.951, 12.278], [8.62, 5.064, 6.566], [3.021, 6.167, 7.872], [4.208, 1.476, 12.374], [0.375, 3.552, 11.804], [6.46, 7.856, 10.75], [-0.031, 1.991, 11.602], [5.711, 6.39, 11.033], [7.545, 5.395, 18.855], [7.768, 4.804, 11.248], [2.45, 4.68, 5.663], [6.457, 4.384, 7.895], [3.416, 8.642, 6.127], [3.221, 0.674, 7.305], [8.474, 5.83, 8.975], [1.993, 8.897, 6.923], [6.089, 3.212, 6.843], [8.796, 6.703, 18.283], [8.752, 9.887, 7.188], [2.376, 6.126, 6.357], [6.188, 8.374, 7.678], [5.011, 3.895, 5.84], [3.841, 1.79, 9.817], [6.171, 4.899, 11.572], [4.423, 0.574, 13.729], [9.232, 0.253, 5.888], [8.635, 6.023, 10.559], [0.329, 6.876, 12.474], [0.744, 7.982, 7.449], [3.233, 3.182, 7.658], [9.786, 8.64, 7.36], [1.014, 7.505, 8.964], [7.53, 5.58, 7.682], [8.826, 3.444, 6.467], [0.48, 1.343, 7.506], [0.002, 1.269, 5.946], [3.533, 9.895, 5.096], [3.305, 7.413, 10.234], [3.462, 3.5, 6.059], [7.404, 2.807, 5.996], [4.726, 8.61, 7.06], [8.807, 0.345, 8.507], [3.287, 2.171, 5.152], [5.902, 3.928, 15.516], [3.953, 1.818, 8.207], [2.951, 3.645, 11.696], [2.821, 0.724, 5.699], [5.431, 3.556, 11.004], [9.991, 2.781, 5.539], [4.176, 9.48, 13.504], [9.069, 2.975, 8.009], [5.995, 5.345, 14.758], [6.768, 6.92, 7.26], [9.789, 1.638, 8.566], [0.836, 6.633, 6.519], [4.091, 2.601, 11.226], [7.237, 9.408, 7.014], [8.04, 7.51, 10.877], [10.377, 1.802, 10.013], [1.78, 5.16, 9.986], [3.229, 7.18, 5.446], [1.272, 0.677, 5.185], [10.065, 6.081, 11.244], [8.358, 4.147, 18.12], [6.129, 8.479, 9.29], [1.523, 5.061, 16.394], [8.573, 5.3, 20.237], [9.309, 1.652, 20.083], [9.882, 5.148, 23.784], [1.824, 5.154, 23.823], [7.393, 3.406, 22.015], [2.083, 10.381, 16.224], [0.676, -0.102, 23.404], [8.709, 8.645, 20.075], [9.919, 3.397, 21.827], [1.826, 8.647, 23.823], [1.598, 9.551, 14.424], [4.626, 5.16, 23.765], [8.826, 10.496, 16.136], [3.257, 8.652, 22.289], [9.764, 3.54, 19.577], [7.584, 8.527, 18.202], [2.367, 8.499, 16.52], [4.628, 1.659, 23.767], [0.758, 8.601, 20.049], [9.918, 6.9, 21.827], [4.667, 6.904, 21.806], [3.506, 1.643, 20.236], [0.762, 3.246, 18.284], [8.51, 5.155, 22.311], [3.515, 8.626, 20.099], [8.509, 1.656, 22.311], [0.677, 6.9, 23.406], [7.395, 6.907, 22.016], [5.918, -0.092, 23.399], [4.626, 8.657, 23.763], [10.684, 9.911, 13.29], [0.678, 3.399, 23.406], [2.138, -0.1, 22.005], [4.666, 3.403, 21.81], [9.493, 4.064, 14.849], [1.007, 10.202, 18.1], [3.528, 6.738, 18.226], [5.919, 3.406, 23.398], [0.976, 6.822, 18.209], [3.675, 3.627, 17.995], [7.066, 5.157, 23.828], [6.141, 4.772, 19.607], [2.141, 3.403, 22.008], [9.882, 8.656, 23.783], [4.888, 6.88, 19.614], [5.729, 1.639, 18.932], [1.828, 1.649, 23.823], [10.645, 0.764, 15.725], [5.919, 6.907, 23.395], [8.737, 10.296, 18.155], [3.65, 10.439, 17.821], [2.132, 4.966, 18.451], [10.181, 6.884, 19.78], [4.823, 6.502, 14.716], [3.258, 1.652, 22.291], [7.069, 1.659, 23.833], [7.391, -0.091, 22.017], [4.674, 3.302, 19.666], [7.066, 8.659, 23.829], [3.257, 5.155, 22.291], [4.612, 0.013, 19.556], [2.138, 6.902, 22.004], [8.509, 8.658, 22.31], [3.499, 5.11, 20.165], [8.75, 9.88, 14.085], [0.654, 5.063, 19.956], [4.666, -0.094, 21.81], [9.886, 1.649, 23.78], [9.917, -0.104, 21.824], [2.181, 8.436, 18.507], [10.072, 10.264, 19.632], [7.809, 1.683, 15.957], [8.6, 8.399, 16.308], [6.094, 4.772, 13.181], [6.5, 6.644, 18.29], [5.9, 8.84, 19.352], [7.822, 2.933, 14.084], [6.542, 9.71, 16.628], [7.596, 0.076, 11.984], [0.645, 8.409, 12.008], [5.991, 0.753, 14.13], [6.485, 8.564, 14.702], [10.084, 7.009, 13.862], [9.65, 6.231, 15.955], [5.484, 1.681, 16.584], [3.051, 5.959, 15.499], [10.653, 2.995, 16.247], [3.57, 0.997, 15.074], [3.485, 8.502, 11.893]]}, "run_times": ["melt and quench of 2 cells with the learned potential PET-MAD, 64 runs (162 atoms): 2,483 to 5,645 s each on 4 vCPUs (AMD EPYC, Intel Xeon).", "r²SCAN relaxation, 117 runs (162 atoms): 129 to 1,489 s each on 16 vCPUs (AMD EPYC, Intel Xeon).", "HSE06 single point, 3 runs (162 atoms): 426 to 849 s each on 16 vCPUs (AMD EPYC, Intel Xeon)."]}